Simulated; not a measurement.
{"formula": "CrRh6Pd", "space_group": "P4/mmm", "property": "magnetic moments under pressure", "method": {"name": "r²SCAN, from cells of slightly less and more volume with the shape and atoms relaxed, at 0 K", "program": "dft", "known_error": "In our tests of r²SCAN on three strongly magnetic metals, the net moment's fall with pressure was within 12% of the measured one in two of them, but three times too small in YFe₂, and in 29 crystals whose d ln m/d ln V was 1 or more, another meta-GGA found no magnetic order in half, and typically differed by a factor of two in the rest."}, "notes": ["The remaining notes are on the crystal's structure and ground state.", "r²SCAN puts the magnetic metals Cr, Fe and Co too low in energy beside many of their compounds, so one that has been made can seem unstable, most of all where that element is among its competing phases.", "r²SCAN can give a metal moments that are too large, or that the real one lacks, and can choose the wrong order."], "structure": {"cell": {"a": 3.802, "c": 7.626}, "sites": [["Cr", "1a", 0, 0, 0], ["Rh", "1c", 0.5, 0.5, 0], ["Rh", "1d", 0.5, 0.5, 0.5], ["Rh", "4i", 0, 0.5, 0.2434], ["Pd", "1b", 0, 0, 0.5]], "relaxed_in": "r²SCAN", "starting_structure": "a calculated one from the Alexandria database"}, "values": {"log_moment_slope_with_log_volume": 3.13, "hydrostatic_bulk_modulus_GPa": 238}, "ground_state": {"method": "r²SCAN", "program": "dft", "energy_above_hull_meV_per_atom": 29, "magnetic_order": "ferrimagnetic"}, "notes_on_the_results": {"notes": ["With 2% less and more volume (steps of 0.02 in ln V), and the shape and atoms relaxed, in the same magnetic order, the pressure changes by +5.01 and −4.50 GPa, which is a bulk modulus of 238 GPa. Each 1% of volume changes a by 0.34% and c by 0.32%.", "The integral of the spin density's size, which is 0.66 μB per atom, changes by −6.17% when squeezed and by +6.37% when stretched, so d ln m/d ln V is 3.13. The net moment changes by +0.085 and −0.104 μB per formula unit."]}, "run_times": {"this_property": ["r²SCAN relaxation in a fixed cell, 5 runs (8 atoms, 810 k-points, spin-polarised): from 10 s to 25 s (both of those: 3 steps) on 16 vCPUs, summing to 92 s."]}}